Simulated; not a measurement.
{"formula": "AsTeS2", "space_group": "P1", "property": "band gap", "method": {"name": "HSE06, without phonons or spin–orbit coupling, but for the values that name the coupling", "program": "dft", "known_error": "In our tests on 150 semiconductors to which it gave 1 to 4 eV, HSE06 missed the measured gap by 0.3 eV on average, and was up to about 1 eV too narrow in ionic ones."}, "notes": ["HSE06's band edges were sought on its k-mesh, at points where the ground state's bands lie at or near their edges, and where its own levels pointed to a narrower gap. So a place that symmetry doesn't fix is usually taken from those bands, and is only rough.", "The change that spin–orbit coupling makes to the gap is from HSE06 made self-consistent with it.", "Coordinates of k are in the reciprocal axes of the conventional cell."], "caution": "The crystal's structure or ground state is in some doubt; see the notes after the results.", "structure": {"cell": {"a": 4.69, "b": 5.939, "c": 8.719, "alpha": 89.66, "beta": 103.19, "gamma": 80.17}, "sites": [["As", "1a", 0, 0, 0], ["As", "1a", 0.5466, 0.5729, 0.9032], ["Te", "1a", 0.1505, 0.0388, 0.4336], ["Te", "1a", 0.3268, 0.5675, 0.4662], ["S", "1a", 0.1591, 0.5255, 0.7042], ["S", "1a", 0.2487, 0.6364, 0.0786], ["S", "1a", 0.58, 0.9339, 0.8266], ["S", "1a", 0.7599, 0.0536, 0.1997]], "relaxed_in": "r²SCAN+rVV10", "starting_structure": "a calculated one from the Alexandria database"}, "values": {"band_gap_eV": 1.51, "gap_type": "indirect", "valence_top_at": "near k = (0.39, 0.5, 0.28)", "conduction_bottom_at": "zone-boundary point k = (0, 0.5, 0)", "least_direct_gap_eV": 1.58, "least_direct_gap_at": "zone-boundary point k = (0, 0.5, 0.5)", "band_gap_with_spin_orbit_eV": 1.49, "least_direct_gap_with_spin_orbit_eV": 1.59}, "ground_state": {"method": "r²SCAN+rVV10", "program": "dft", "energy_above_hull_meV_per_atom": 63, "band_gap_eV": 1.04, "band_gap_with_spin_orbit_eV": 1.03, "magnetic_order": "none"}, "notes_on_the_results": {"notes": ["The remaining notes are on the crystal's structure and ground state.", "The crystal's relaxation moved far from the starting structure.", "Started from a learned potential's guess instead, DFT relaxes the crystal into another form, with space group P1 and 29.14 Å³ per atom, which is 13 meV per atom lower, and which the energy above the hull doesn't count."]}, "run_times": {"this_property": ["HSE06 single point with band energies, 2 runs (8 atoms): 14 s (18 k-points, bands at 3 k-points) and 39 s (72 k-points, bands at 4 k-points) on 16 vCPUs (AMD EPYC).", "HSE06+SOC single point with band energies (8 atoms, 18 k-points, bands at 3 k-points): 1.8 min on 16 vCPUs (AMD EPYC).", "Together these used 43 vCPU-minutes."]}}